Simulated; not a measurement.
{"formula": "Sc3CoGa3", "space_group": "C2/m", "property": "altermagnetism and spin splitting", "method": {"name": "r²SCAN", "program": "dft", "known_error": "Its classing of a given order agreed with a second analysis for all 137 antiferromagnets in our tests, so it is as sure as the calculated order and structure."}, "notes": ["In the calculated order, spins are opposed in half of the Co–Co pairs at 3.17 Å and in all at 4.05 Å. The real crystal's pattern can be another.", "The remaining notes are on the crystal's structure and ground state.", "r²SCAN puts the magnetic metals Cr, Fe and Co too low in energy beside many of their compounds, so one that has been made can seem unstable, most of all where that element is among its competing phases.", "r²SCAN can give a metal moments that are too large, or that the real one lacks, and can choose the wrong order."], "caution": "The crystal's structure or ground state is in some doubt; see the notes after the results.", "structure": {"cell": {"a": 10.08, "b": 4.053, "c": 13.324, "beta": 110.1}, "sites": [["Sc", "4i", 0.0374, 0, 0.3856], ["Sc", "4i", 0.1007, 0, 0.9218], ["Sc", "4i", 0.2412, 0, 0.2318], ["Co", "4i", 0.2586, 0, 0.5937], ["Ga", "4i", 0.3631, 0, 0.4538], ["Ga", "4i", 0.3844, 0, 0.9233], ["Ga", "4i", 0.4646, 0, 0.7623]], "relaxed_in": "r²SCAN", "starting_structure": "a calculated one from the Alexandria database"}, "values": {"is_altermagnet": false, "largest_spin_moment_within_a_sphere_μB": 1.24}, "ground_state": {"method": "r²SCAN", "program": "dft", "energy_above_hull_meV_per_atom": 28, "magnetic_order": "antiferromagnetic"}, "notes_on_the_results": {"notes": ["It isn't an altermagnet, since a translation takes one spin's atoms to the other's, which makes the two spins' bands the same at every k-point. None of the orders that were searched is one.", "The remaining notes are on the crystal's structure and ground state.", "In its magnetic order, a distortion shifts atoms by up to 0.02 Å, which is averaged out in the structure that is given."]}}